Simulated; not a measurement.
{"fragment": "Al(CH3)2", "formula": "AlC2H6", "covered_by": "I*, 9 in the cell, or 6.4 a nm²", "face": "Al₃Ti(110)", "about": "Part of a network of reactions for the thermal atomic layer deposition of Al3Ti on itself. The slab was cut from the crystal at rev-vdW-DF2's lattice (a = 3.833, c = 8.610 Å), and is 8.1 Å thick, with its lowest 57% of atoms held and Al outermost. In rev-vdW-DF2 it had the lowest surface energy of 23 endings of 9 low-index faces that aren't polar, each in its smallest cell, at chemical potentials midway between those of the film's equilibria with its two neighbouring solids. In rev-vdW-DF2's tests of this slab with Cl, CO and an adatom, a finer k-mesh than the energies' moved an energy of adsorption by up to 0.03 eV (1.9%), a wider cell (where the site was the same) by 0.007 eV (0.5%), and more held layers by 0.07 eV (4.5%), where the percentages are of those energies' mean size.", "method": "Plane-wave PAW DFT in our DFT code. rev-vdW-DF2 made the structures and vibrations, from starts that learned potentials proposed, and r²SCAN+rVV10, optB88-vdW and RPBE are single points on those structures. optB88-vdW is close kin to rev-vdW-DF2, so their agreement shows little. RPBE has no dispersion, so it binds large fragments too weakly, to the slab and to each other. A star marks what is adsorbed. Energies are electronic, with no zero-point energy unless they say so. PET-MAD ran with D3 dispersion. The slab is Al66Ti18, with its lowest 48 atoms held, in a cell of 1.40 nm² by 27.5 Å, with a dipole correction. Its k-mesh is 2×2 shifted for structures and 3×3 shifted for energies, which are extrapolated from a Gaussian smearing of 0.2 eV. Each energy had a search for lower electronic states. rev-vdW-DF2's also tested for a magnet, and the other methods have spin only where it found one. In a bond or a structure the slab's atoms are marked (s) and the layer's (l), and z is from the slab's highest atom under the layer alone. Atoms count as bonded within 1.22 times the sum of their covalent radii plus 0.1 Å, and hollows of different stacking aren't told apart. Wavenumbers are with the slab held still, so by the reduced mass the stretch of a bond to one of its atoms is too low, by up to about half where that atom is much the lighter. The layer is held still too, so the stretch of a heavy atom's bond to one of its light atoms can be several times too low. The layer's copies are spectators, and whatever the equation names is added to them. Every structure has that same count, which stay whole on the slab but are arranged anew, and its energy is taken against the layer alone, as its own search arranged it, which needn't be the lowest way. What is added can squeeze the spectators into the rest of a small cell, which can cost more than on a wide face at this coverage. Only a metal atom that is added, bare or in a complex, may bond to spectators, and not if one of its ligands is their like. Any other bond to one counts as another species, and so as another step. Whether such a layer would form, or last at a process's temperature, isn't tested here.", "the_layer_alone_in_rev-vdW-DF2": {"copies_by_their_bonds": {"I to 1 Al": 3, "I to 1 Al and 1 Ti": 2, "I to 2 Al and 1 Ti": 2, "I to 2 Al": 2}}, "known_errors": ["Against 9 binding energies of H, O and small molecules on Ru, Rh and Ir, derived from measurements, the mean absolute error was 0.33 eV (29% of the mean size) in rev-vdW-DF2, 0.49 (43%) in r²SCAN+rVV10, 0.33 (29%) in optB88-vdW and 0.29 (25%) in RPBE. In rev-vdW-DF2, all of them were too strong. RPBE's error is mostly that of NH₃ and two alkanes, which it binds too weakly or not at all. In rev-vdW-DF2, 7 differences between them of over 0.2 eV (0.61 on average) were 25% off, and 100% had the right sign. So rev-vdW-DF2 missed our pass mark (0.2 eV and 25%, with differences under 50% off and 85% right in sign). Trends between faces are barely tested. No measured case had a halogen, a precursor or a large ligand, or was on Mo or a compound.", "In all 26 whole reactions that were checked against tabulated enthalpies (of metal halides, carbonyls and RuO₄), all four methods put the way from the gaseous precursor to the film too far uphill, by a mean 1.6 to 1.9 eV a molecule (47% to 57% of the mean size). Their spread doesn't show this error, and how it's shared among the steps is unknown.", "That check is of clean faces. Among spectators only two values were checked, water's binding among O on Ru and CO's barrier to burning among O on Rh (with 0.44 of a layer, against the measured 0.5), and the mean absolute error was 0.18 eV (20% of the mean size) in rev-vdW-DF2, 0.33 (37%) in r²SCAN+rVV10, 0.18 (21%) in optB88-vdW and 0.27 (30%) in RPBE. These are too few for a pass.", "A lower arrangement may exist. A fragment that is no step's reactant has seldom had such a start.", "Of 161 random states and tops on covered faces, a search twice as long from another seed found one lower by over 0.1 eV for 29 (18%), by 1.12 eV at most, and only a higher one for 25. It found one for 1 of the 2 that had none.", "In 14 random cases with no spin in the narrower cells, VASP's r²SCAN+rVV10 gave the saddles' heights over their two ends within 0.008 eV of this program's on average (1.0% of their mean size), and 0.04 eV at worst."], "search": "The learned potential PET-MAD relaxed 68 starts, and then 48 changes to the lowest. Some were set aside, as a spectator rose out of contact with the slab (9 starts); one of the slab's atoms left its site (1 start). Another learned potential relaxed the lowest again. DFT relaxed 5 of the proposed structures.", "reaction": "Al(solid) + 2 CH4(g) → Al(CH3)2* + H2(g)", "its_energy_eV": {"covered": {"rev-vdW-DF2": 0.35, "r²SCAN+rVV10": 0.4, "optB88-vdW": 0.08, "RPBE": 0.79, "range": "0.71 eV, 175% of their mean size (0.32 eV without RPBE)", "signs": "agree"}}, "in_rev-vdW-DF2": {"bonded": "it lies clear of the slab; Al to a spectator's I (×2)", "bonds_to_the_slab_Å": "none, and the nearest contact is 4.52 Å", "own_bonds_Å": {"Al1–C2": 1.96, "C2–H3": 1.1, "C2–H4": 1.1, "C2–H5": 1.1, "Al1–C6": 1.96, "C6–H7": 1.1, "C6–H8": 1.1, "C6–H9": 1.1}, "bader_charge_e": 0.74, "bader_charges_e": {"Al1": 2.18, "C2": -0.72, "H3": -0.0, "H4": 0.01, "H5": -0.0, "C6": -0.72, "H7": -0.0, "H8": -0.01, "H9": 0.0}, "work_function_eV": {"the_layer_alone": 5.03, "with_it": 4.87}, "wavenumbers_cm-1": "44 68 82 96 110 133 143 208 212 560 593 609 670 688 708 1176 1180 1395 1398 1400 1406 2928 2930 2996 2997 3014 3027", "to_the_nearest_spectators_Å": ["Al1–I(l) 2.71", "Al1–I(l) 2.71", "H4–I(l) 3.07"], "structure_Å": "Al1 0.00 0.00 4.32; C2 -0.80 1.33 5.51; H3 -0.02 1.87 6.08; H4 -1.40 2.08 4.98; H5 -1.45 0.83 6.25; C6 0.98 -1.57 4.98; H7 2.06 -1.38 5.04; H8 0.83 -2.46 4.35; H9 0.63 -1.82 5.99; I(l) -1.85 -0.90 2.57; I(l) 1.46 1.33 2.47; I(l) -1.95 3.81 2.50"}, "notes": ["So that value says nothing of the layer's effect, and isn't given."], "notes_on_the_results": {"doubts": ["In rev-vdW-DF2 2 of 5 starts of Al(CH3)2* didn't stay as they were. The lowest of those moved an atom of the surface by 1.9 Å, 0.57 eV above the given state."]}, "run_times": ["a search for a fragment's layers with the learned potential PET-MAD (102 atoms): 2,331 s on 16 vCPUs (AMD EPYC).", "anneals by molecular dynamics, and relaxations with a learned potential, and not DFT (93 atoms): 126 s on one shared H100.", "relaxations with a learned potential, and not DFT, 2 runs (93 to 102 atoms): 1 to 3 s each on one shared H100.", "rev-vdW-DF2 relaxation of a slab in our DFT code, 10 runs (93 to 102 atoms): 80 to 390 s each on 16 vCPUs (AMD EPYC, Intel Xeon).", "rev-vdW-DF2 single point on a slab in our DFT code, with a search for lower electronic states, 4 runs (93 to 102 atoms): 29 to 410 s each on 16 vCPUs (AMD EPYC, Intel Xeon).", "a search for a fragment's poses with the learned potential PET-MAD (93 atoms): 332 s on 16 vCPUs (AMD EPYC).", "a search for a fragment's poses among spectators with the learned potential PET-MAD (102 atoms): 505 s on 16 vCPUs (Intel Xeon).", "r²SCAN+rVV10 single point on a slab in our DFT code, with a search for lower electronic states, 2 runs (93 to 102 atoms): 167 to 222 s each on 16 vCPUs (AMD EPYC).", "optB88-vdW single point on a slab in our DFT code, with a search for lower electronic states, 2 runs (93 to 102 atoms): 70 to 78 s each on 16 vCPUs (AMD EPYC, Intel Xeon).", "RPBE single point on a slab in our DFT code, with a search for lower electronic states, 2 runs (93 to 102 atoms): 38 to 44 s each on 16 vCPUs (AMD EPYC).", "rev-vdW-DF2 force constants of an adsorbate by finite differences in our DFT code, 2 runs (102 atoms): 572 to 1,189 s each on 16 vCPUs (AMD EPYC, Intel Xeon)."]}